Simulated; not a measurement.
{"formula": "Cs2RbCdF6", "space_group": "Fm-3m", "property": "electric field gradients and quadrupole couplings", "method": {"name": "r²SCAN", "program": "dft", "known_error": "In our tests on 74 crystals, none a known magnet or with a U, 83 quadrupole couplings lay typically 10% from the measured ones, but small ones can be far off, and in four salts with nearly degenerate d orbitals Fe's Mössbauer splittings were mostly 1.6 to 3 times too large."}, "notes": ["The gradients are for atoms at rest. Vzz is the tensor's principal value of largest size.", "The gradients are those of the magnetic state, whose order, uneven filling of the orbitals or slight distortion can give a site a gradient or an asymmetry that the structure's symmetry forbids. Where it makes a site's atoms differ, the largest is given.", "The remaining notes are on the crystal's structure and ground state.", "Without a U, r²SCAN can turn an insulating oxide or halide with moments into a metal.", "r²SCAN can give a metal moments that are too large, or that the real one lacks, and can choose the wrong order."], "caution": "The crystal's structure or ground state is in some doubt; see the notes after the results.", "structure": {"cell": {"a": 9.477}, "sites": [["Cs", "8c", 0.25, 0.25, 0.25], ["Rb", "4a", 0, 0, 0], ["Cd", "4b", 0.5, 0.5, 0.5], ["F", "24e", 0.2754, 0, 0]], "relaxed_in": "r²SCAN", "starting_structure": "a calculated one from the Alexandria database"}, "values": {"sites": {"Cs": {"Vzz_1e21_V_per_m2": 0.0}, "Rb": {"Vzz_1e21_V_per_m2": 0.0}, "Cd": {"Vzz_1e21_V_per_m2": 0.0}, "F": {"Vzz_1e21_V_per_m2": 11.1, "asymmetry": 0.0, "Vzz_axis": "along ⟨100⟩ (towards a neighbouring Cd)"}}}, "ground_state": {"method": "r²SCAN", "program": "dft", "energy_above_hull_meV_per_atom": 20, "magnetic_order": "ferromagnetic", "kind_of_order_is_decided_in_this_method": false}, "notes_on_the_results": {"notes": ["Among the atoms of F, Vzz lies along 3 different directions.", "By Löwdin's projections, F's p orbital along the axis of Vzz holds 1.78 electrons, and the two across it 1.93 each on average. These counts move charge from anions to cations, so they compare only between sites with like neighbours, and to about 0.03 electron. In our tests an imbalance of under 0.2 electron followed the gradient poorly.", "The remaining notes are on the crystal's structure and ground state.", "The magnetic order is undecided, since the lowest states are too close to rank with confidence.", "The Cd ions lie on a symmetry axis and, by a rough count from the net moment, may have their d level partly filled. Uniform strains that split it led to no clearly lower state, but no run started from a Jahn–Teller distortion that alternates from ion to ion. So r²SCAN could have missed a gap that needs such a distortion, or an order of the orbitals or charges."]}, "run_times": {"this_property": ["r²SCAN single point with electric field gradients, 2 runs (10 atoms, spin-polarised): 14 s (1,024 k-points) and 24 s (12×12×12 k-mesh) on 16 vCPUs (Intel Xeon).", "r²SCAN single point (10 atoms, 432 k-points, spin-polarised): 54 s on 4 vCPUs (Intel Xeon).", "Together these used 14 vCPU-minutes."]}}